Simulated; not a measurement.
{"reaction": "TaF5(NH3) → TaF5 + NH3", "what": "Loss of NH3 from amminepentafluorotantalum as a neutral molecule, in the gas", "ligands": {"NH3": "ammine"}, "about": "Each species is calculated as one uncharged molecule in vacuum, in its lowest form found, whatever its form in a real solid, liquid or vapour. Molecules are chosen to fill series, and some have never been made.", "series": ["Loss of L from TaF5L as a neutral molecule, in the gas"], "method": {"program": "The DFT code, in Gaussian basis sets, with all electrons and scalar relativity (X2C).", "structures": "Shapes, conformers and spins were searched with the learned potential OrbMol-v2. The lowest few of each spin were then relaxed in PBE0-D3(BJ), which also gave the harmonic vibrations. That used x2c-TZVPPall on C and H, and the energies' basis on other atoms.", "energies": "Single points on those structures, each with a search for lower electronic states, in x2c-TZVPPall (quadruple zeta from K on) with added diffuse functions, and with no counterpoise correction. Open shells are unrestricted, and so is a singlet where that lowers it. Each species has the spin that is lowest in ωB97M-V, which is the main method. ωB97M(2) is a double hybrid.", "CCSD(T)": "On restricted Hartree–Fock orbitals, in x2c-TZVPPall, plus MP2's change on going to x2c-QZVPPall with added diffuse functions. Hf to Hg instead have cc-pwCVTZ-PP and cc-pwCVQZ-PP, with core potentials. The valence is correlated, with any shells just under it, and the rest is frozen. It isn't extrapolated to a complete basis.", "thermal_terms": "An ideal gas at 1 bar, of rigid rotors with PBE0-D3(BJ)'s unscaled harmonic vibrations. The entropy of modes under about 100 cm⁻¹ is damped by Grimme's formula. Only one conformer counts, so entropies and free energies of floppy molecules are rough. All the methods share these terms, and the spin–orbit shift.", "charges_and_bond_orders": "Intrinsic charges and spin populations come from the DFT code's own form of intrinsic atomic orbitals, and bond orders are Wiberg–Mayer indices in similar orbitals.", "spin_orbit_coupling": "Its shift is that of self-consistent two-component PBE0, in a triple-zeta basis with spin–orbit core potentials on heavy atoms. A light degenerate radical has its first-order lowering instead, and a free F, Cl or Br atom has its hydride's shift plus that lowering (an atom's from the DFT code's built-in PBE atom)."}, "check_against_measurements": "This reaction counts as unchecked, as the check had too few cases like it. On 25 measured binding enthalpies of neutral ligands (mostly CO on transition metals, and amines and ethers on group 13), ωB97M-V is off by a mean of 13 kJ/mol (12%), and misses the marks that were set beforehand.", "check_of_the_search": "Of 139 random reactions that were searched again, with 2.5 times the effort and other random starts, 0 of 263 species and 2 of 32 saddles came out over 4 kJ/mol lower. The largest fall in a barrier was 41 kJ/mol (13%). The reaction enthalpies moved by a mean of 0.1 kJ/mol (0.04%). That leaves out 1 whose repeat hadn't ended.", "products_less_reactants": {"enthalpy_at_298_K_kJ_per_mol": {"ωB97M-V": 128.6, "PBE0-D3(BJ)": 123.2, "r²SCAN-D4": 124.8, "ωB97M(2)": 131.2, "CCSD(T)": 130.9}, "agreement": "The 5 values agree on its sign. They span 8 kJ/mol, or 6% of ωB97M-V's.", "its_parts_kJ_per_mol": {"ωB97M-V electronic energy": 138.4, "spin–orbit shift": -0.6, "PBE0-D3(BJ) zero-point energy": -11.7, "heating to 298 K": 2.5}, "PBE0-D3(BJ)_entropy_at_298_K_J_per_mol_K": 131, "ωB97M-V_Gibbs_energy_at_1_bar_kJ_per_mol": {"298 K": 90, "500 K": 62, "700 K": 36}, "D3(BJ)_dispersion's_part_of_PBE0's_value_kJ_per_mol": 7.5}, "the_broken_bond_in_PBE0-D3(BJ)": {"ligand": "NH3", "distances_Å": {"Ta–N": 2.31}, "bond_order": 0.38, "relaxed_force_constant_N_per_m": 124, "ligand's_intrinsic_charge_e": 0.22, "ligand's_Bader_charge_e": 0.14, "electronic_energy_to_part_the_unrelaxed_fragments_kJ_per_mol": 168, "their_relaxation_afterwards_kJ_per_mol": {"the rest": -35, "the ligand": 0}}, "ceilings_on_the_rate": {"method": "A rough ceiling, as no path was searched: the equilibrium constant, times the rate at which the two products would rejoin if every collision of hard spheres 5 Å across did so, and at most kT/h. A barrier to rejoining, a change of spin or the need to line up makes the real rate lower, perhaps by powers of ten. It's the forward rate alone, in the high-pressure limit, so a small molecule at a reactor's pressure can be far slower, and a surface far faster. The rates aren't checked against measurements, and an error of 10 kJ/mol changes one 8-fold at 300 °C. The methods share their entropies, whose error can be tenfold too, and isn't in the spread.", "200 °C": {"log10_of_the_rate_per_s": {"ωB97M-V": 2.7, "PBE0-D3(BJ)": 3.3, "r²SCAN-D4": 3.1, "ωB97M(2)": 2.4, "CCSD(T)": 2.4}, "spread_across_methods_in_powers_of_ten": 0.9, "in_ωB97M-V": {"set_by": "the products' parting", "ΔH_kJ_per_mol": 127, "log10_of_the_prefactor_of_exp(−ΔH/RT)_per_s": 16.7}}, "300 °C": {"log10_of_the_rate_per_s": {"ωB97M-V": 5.1, "PBE0-D3(BJ)": 5.6, "r²SCAN-D4": 5.5, "ωB97M(2)": 4.9, "CCSD(T)": 4.9}, "spread_across_methods_in_powers_of_ten": 0.7, "in_ωB97M-V": {"set_by": "the products' parting", "ΔH_kJ_per_mol": 126, "log10_of_the_prefactor_of_exp(−ΔH/RT)_per_s": 16.6}}, "400 °C": {"log10_of_the_rate_per_s": {"ωB97M-V": 6.8, "PBE0-D3(BJ)": 7.2, "r²SCAN-D4": 7.1, "ωB97M(2)": 6.6, "CCSD(T)": 6.6}, "spread_across_methods_in_powers_of_ten": 0.6, "in_ωB97M-V": {"set_by": "the products' parting", "ΔH_kJ_per_mol": 125, "log10_of_the_prefactor_of_exp(−ΔH/RT)_per_s": 16.5}}}, "species": [{"species": "TaF5(NH3)", "name": "amminepentafluorotantalum", "formula": "H3F5NTa", "spin": "singlet", "starts_relaxed": {"by the learned potential": 32, "by DFT, until clearly higher": 1}, "in_PBE0-D3(BJ)": {"bonds_to_the_centre": [{"ligand": "F", "count": 4, "distances_Å": {"Ta–F": 1.882}, "bond_order": 0.77, "relaxed_force_constant_N_per_m": 413, "ligand's_intrinsic_charge_e": -0.49}, {"ligand": "F", "count": 1, "distances_Å": {"Ta–F": 1.85}, "bond_order": 0.85, "relaxed_force_constant_N_per_m": 485, "ligand's_intrinsic_charge_e": -0.44}, {"ligand": "NH3", "count": 1, "distances_Å": {"Ta–N": 2.31}, "bond_order": 0.38, "relaxed_force_constant_N_per_m": 124, "ligand's_intrinsic_charge_e": 0.22}], "angles_degrees": {"F–Ta–F": [89, 99, 162], "F–Ta–N": [80, 81, 180]}, "centre's_charge_e": {"intrinsic": 2.2, "Bader": 3.26}, "dipole_moment_D": 4.94, "highest_filled_level_eV": -10.93, "orbital_gap_eV": 9.35, "zero_point_energy_kJ_per_mol": 131.7, "entropy_at_298_K_J_per_mol_K": 411, "strongest_harmonic_infrared_bands_[cm⁻¹,km/mol]": [[227, 89], [621, 212], [677, 491], [1246, 192], [3619, 96]], "atoms_Å": "Ta 0.000 0.000 0.000; F -0.913 1.372 -0.909; F 0.627 1.289 1.219; F 1.493 -0.127 -1.085; F -1.109 -1.249 -0.869; F 0.431 -1.332 1.258; N -1.858 0.176 1.361; H -1.655 -0.176 2.290; H -2.150 1.143 1.443; H -2.632 -0.359 0.982"}}, {"species": "TaF5", "name": "tantalum pentafluoride", "formula": "F5Ta", "spin": "singlet", "starts_relaxed": {"by the learned potential": 16, "by DFT, until clearly higher": 3}, "in_PBE0-D3(BJ)": {"bonds_to_the_centre": [{"ligand": "F", "count": 2, "distances_Å": {"Ta–F": 1.873}, "bond_order": 0.8, "relaxed_force_constant_N_per_m": 454, "ligand's_intrinsic_charge_e": -0.48}, {"ligand": "F", "count": 3, "distances_Å": {"Ta–F": 1.839}, "bond_order": 0.87, "relaxed_force_constant_N_per_m": 495, "ligand's_intrinsic_charge_e": -0.44}], "angles_degrees": {"F–Ta–F": [90, 120, 180]}, "centre's_charge_e": {"intrinsic": 2.27, "Bader": 3.25}, "dipole_moment_D": 0.01, "highest_filled_level_eV": -12.26, "orbital_gap_eV": 9.85, "zero_point_energy_kJ_per_mol": 29.5, "entropy_at_298_K_J_per_mol_K": 350, "strongest_harmonic_infrared_bands_[cm⁻¹,km/mol]": [[105, 9], [208, 47], [241, 27], [664, 292], [715, 344]], "atoms_Å": "Ta 0.000 0.000 0.000; F 1.099 0.159 1.508; F -1.099 -0.156 -1.509; F -0.525 1.751 0.200; F -0.945 -1.343 0.828; F 1.469 -0.407 -1.029"}}, {"species": "NH3", "name": "ammonia", "formula": "H3N", "smiles": "N", "spin": "singlet"}], "run_times": ["search over shapes, conformers and spins, with the learned potential OrbMol-v2, 3 runs (4 to 10 atoms): 11 to 28 s each on 4 vCPUs (AMD EPYC).", "PBE0-D3(BJ) relaxations and vibrations, in the DFT code (10 atoms): 262 s on 8 vCPUs (AMD EPYC).", "single points in four functionals, with PBE0's charges and bond orders, in the DFT code (10 atoms): 71 s on 8 vCPUs (AMD EPYC).", "PBE0-D3(BJ) relaxations and vibrations, in the DFT code, 2 runs (4 to 6 atoms): 7 to 264 s each on 4 vCPUs (AMD EPYC).", "single points in four functionals, with PBE0's charges and bond orders, in the DFT code, 2 runs (4 to 6 atoms): 15 to 43 s each on 4 vCPUs (AMD EPYC).", "PBE0 single points without and with spin–orbit coupling, in the DFT code, 3 runs (4 to 10 atoms): 3 to 13 s each on 4 vCPUs (AMD EPYC).", "CCSD(T) in a triple-zeta basis, and MP2 in a quadruple-zeta one, in the DFT code, 2 runs (6 to 10 atoms): 29 to 201 s each on 16 vCPUs (AMD EPYC, Intel Xeon).", "CCSD(T) in a triple-zeta basis, and MP2 in a quadruple-zeta one, in the DFT code (4 atoms): 3 s on 4 vCPUs (AMD EPYC).", "PBE0-D3(BJ) single points of the two unrelaxed fragments, in the DFT code (6 atoms): 14 s on 4 vCPUs (AMD EPYC)."]}